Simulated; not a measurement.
{"formula": "C2H7N7O3", "space_group": "Fdd2", "property": "relaxed structure and formation energy", "method": {"name": "r²SCAN+rVV10", "program": "dft", "known_error": "On molecular and organic crystals with hydrogen in our tests, none with a Hubbard U, it put 14 formation energies 0.1 eV per atom below their measured enthalpies, and made volumes 5% too small, on average. Its competing phases and elements may have used any of our builds. Put on one zero, their energies agreed within 0.13 meV per atom in nine of ten, but about one magnetic run in fifty ended in another state."}, "notes": ["The hull is built from a list of measured and predicted phases of these elements, in the same method. Most of those were relaxed by a learned potential and then loosely by DFT, which in a few left the potential's cell as it was.", "The formation energy leaves out zero-point energy, which matters with so much hydrogen, and in our tests those of compounds rich in N–H bonds lay 0.06 to 0.19 eV per atom below their measured enthalpies.", "The cohesive energy is relative to free atoms, and not to free molecules.", "An organic compound can lie far above the hull and still keep, since its bonds change only over high barriers.", "The groups are judged by their atoms' distances, and leave out bonds to metals.", "A label such as C1 counts that element's sites, in the structure's order.", "The formation energy is relative to graphite, H₂ molecules, O₂ molecules and N₂ molecules.", "Our list of phases has no other structure of this formula, so none was compared.", "In a crystal of molecules, the gap in r²SCAN+rVV10 was typically 35 to 45% narrower than by G₀W₀ in our tests."], "structure": {"cell": {"a": 17.948, "b": 30.478, "c": 5.434}, "sites": [["C", "16b", 0.0924, 0.1587, 0], ["C", "16b", 0.1168, 0.2389, 0.0491], ["H", "16b", 0.0601, 0.14, 0.8675], ["H", "16b", 0.0544, 0.3331, 1.0003], ["H", "16b", 0.0692, 0.1553, 0.1846], ["H", "16b", 0.0774, 0.4596, 0.5804], ["H", "16b", 0.0742, 0.0175, 0.0714], ["H", "16b", 0.0999, 0.3976, 0.2497], ["H", "16b", 0.1114, 0.0807, 0.6156], ["O", "16b", 0.0159, 0.1152, 0.5084], ["O", "16b", 0.0326, 0.0511, 0.3448], ["O", "16b", 0.0614, 0.4085, 0.7317], ["N", "16b", 0.0043, 0.4142, 0.8609], ["N", "16b", 0.046, 0.2186, 0.7371], ["N", "16b", 0.0477, 0.2602, 0.7331], ["N", "16b", 0.0888, 0.2043, 0.9271], ["N", "16b", 0.091, 0.2739, 0.9246], ["N", "16b", 0.0901, 0.4887, 0.4934], ["N", "16b", 0.1038, 0.3165, 0.9913]], "relaxed_in": "r²SCAN+rVV10", "before_relaxation": {"source": "a measured one from the Crystallography Open Database", "space_group": "Fdd2", "cell": {"a": 18.547, "b": 30.709, "c": 5.488}, "sites": [["C", "16b", 0.0893, 0.16, 0], ["C", "16b", 0.1152, 0.2401, 0.0456], ["H", "16b", 0.0642, 0.1471, 0.8834], ["H", "16b", 0.064, 0.3288, 0.9704], ["H", "16b", 0.079, 0.1552, 0.1634], ["H", "16b", 0.0793, 0.4679, 0.5534], ["H", "16b", 0.0816, 0.0135, 0.0234], ["H", "16b", 0.11, 0.4022, 0.2754], ["H", "16b", 0.1139, 0.0744, 0.5954], ["O", "16b", 0.0112, 0.1141, 0.5058], ["O", "16b", 0.0347, 0.0539, 0.3247], ["O", "16b", 0.0617, 0.4116, 0.7384], ["N", "16b", 0.005, 0.4155, 0.8548], ["N", "16b", 0.0447, 0.2195, 0.7425], ["N", "16b", 0.048, 0.2611, 0.7324], ["N", "16b", 0.086, 0.2058, 0.9309], ["N", "16b", 0.0911, 0.2745, 0.9193], ["N", "16b", 0.0921, 0.4905, 0.4833], ["N", "16b", 0.1065, 0.3173, 0.9814]]}}, "values": {"formation_energy_eV_per_atom": -0.124, "energy_above_hull_meV_per_atom": 459, "cohesive_energy_eV_per_atom": 4.01, "band_gap_eV": 3.82, "gap_is_direct": false, "least_direct_gap_eV": 3.83, "density_g_per_cm3": 1.58, "volume_Å3_per_atom": 9.78, "magnetic_order": "none", "covalent_groups_of_non_metals_per_formula_unit": {"C2H7N6": 1, "NO3": 1}, "dimensions_of_bonding": 0, "is_polar": true, "nearest_neighbours_Å": {"H–N": 1.02, "C–H": 1.09, "O–N": 1.25, "N–N": 1.27, "C–N": 1.31}, "neighbours": {"C1": "3 H at 1.09 Å and 1 N at 1.45 Å", "C2": "3 N (1 at 1.31, 1 at 1.34 and 1 at 1.35 Å)", "H1, H3 and H6": "1 C at 1.09 Å", "H2 and H7": "1 N at 1.02 Å, facing 1 O at 2.02 to 2.09 Å (N–H···O 154 to 158°)", "H4 and H5": "1 N at 1.02 to 1.03 Å, facing 1 O at 1.78 to 1.95 Å (N–H···O 151 to 176°)", "O1, O2 and O3": "1 N at 1.25 to 1.26 Å", "N1": "3 O (2 at 1.25 and 1 at 1.26 Å)", "N2 and N3": "2 N at 1.27 to 1.36 Å (108 to 109° apart)", "N4": "2 C at 1.34 and 1.45 Å and 1 N at 1.36 Å", "N5": "1 C at 1.35 Å and 2 N at 1.36 and 1.37 Å", "N6": "2 H at 1.02 and 1.03 Å (119° apart) and 1 C at 1.31 Å", "N7": "2 H at 1.02 Å (111° apart) and 1 N at 1.37 Å"}, "lowest_mixture_of_other_formulas": [{"formula": "NH4CH2O2N", "space_group": "Ibam", "share_of_atoms": 0.434, "formation_energy_eV_per_atom": -0.731, "structure_is_from": "the Materials Project"}, {"formula": "N2", "space_group": "P4_2/mnm", "share_of_atoms": 0.263, "formation_energy_eV_per_atom": -0.047, "structure_is_from": "the Materials Project"}, {"formula": "NH4HCO3", "space_group": "Pccn", "share_of_atoms": 0.263, "formation_energy_eV_per_atom": -0.965, "structure_is_from": "the Materials Project"}, {"formula": "C", "share_of_atoms": 0.04}], "energy_above_that_mixture_meV_per_atom": 459}, "measured": ["Measured at 213 K: a = 18.547 Å, b = 30.709 Å and c = 5.488 Å (Inorganic Chemistry, 2005; COD 4331493). The relaxed volume is 4.9% smaller. In the measured cell, the relaxed fractional coordinates put every atom but H within 0.14 Å of its measured place, and every H within 0.31 Å. A measured place of H is often rough, above all where it was found with X-rays, which hardly see H and put it too near the atom that it is bonded to.", "Measured: volume 10.28 Å³/atom (293 K, diffraction)."], "notes_on_the_results": {"notes": ["DFT reaches this structure both by itself and after a learned potential has taken the relaxation's first steps. No distortion of lower symmetry was looked for, except any that an order of spins or orbitals brings, so the crystal may be unstable against one.", "The strongest bonds, judged by their lengths, form separate C₂H₇N₆ and NO₃ groups, and the shortest contact between those is H–O at 1.78 Å. Between atoms other than H it is O–N at 2.81 Å.", "No moments survive from a start with parallel spins.", "The band gap is indirect, from a point near k = (0.58, 0, 0) to Γ. At their nearest, the two edges' k-points lie 0.20 Å⁻¹ apart. The least direct gap lies at Γ. Here k is in the reciprocal axes of the conventional cell."]}, "run_times": {"relaxation_and_ground_state": ["The learned potential PET-MAD, first guess at the structure, which DFT may not use (76 atoms): 40 s on 4 vCPUs (AMD EPYC).", "r²SCAN+rVV10 single point, 2 runs (76 atoms, 20 k-points, spin-polarised): 15 to 30 s each on 16 vCPUs.", "r²SCAN+rVV10 relaxation, 3 runs (76 atoms): from 21 s (15 k-points, 12 steps) to 38 s (20 k-points, 13 steps) on 16 vCPUs (AMD EPYC), summing to 89 s.", "r²SCAN+rVV10 single point with band energies, 2 runs (76 atoms, 20 k-points): 14 s (bands at 11 k-points) and 27 s (bands at 31 k-points) on 16 vCPUs (AMD EPYC).", "Together these used 49 vCPU-minutes."]}}